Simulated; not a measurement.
{"formula": "MnFeRuSi", "space_group": "F-43m", "property": "magnetic ground state among collinear orders", "method": {"name": "r²SCAN", "program": "dft", "known_error": "On metals of V to Ni other than oxides and halides in our tests, it told rightly whether a magnet has a net moment or is an antiferromagnet in 82 of 96, made strong magnets' net moments 14% too large on average, and gave moments to 13 of 22 that have no magnetic order. Its competing phases and elements may have used any of our builds. Put on one zero, their energies agreed within 0.13 meV per atom in nine of ten, but about one magnetic run in fifty ended in another state."}, "notes": ["The moments are spins alone, and a site's is that within a sphere whose radius is about 0.4 of its atom's shortest bond.", "r²SCAN puts the magnetic metals Cr, Fe and Co too low in energy beside many of their compounds, so one that has been made can seem unstable, most of all where that element is among its competing phases.", "Plain r²SCAN's moments in the antiferromagnetic metals that we tested were about right where the measured ones are large, but 1 to 2 μB too high where those are about 2 μB or less. Plain r²SCAN also gives moments, small or large, to many metals that have no magnetic order."], "caution": "Some of these results are doubtful; see the notes after them.", "values": {"magnetic_order": "antiferromagnetic", "kind_of_order_is_decided_in_this_method": true, "net_moment_μB_per_formula_unit": 0.0, "site_moments_μB": {"Mn": [3.07, -3.07], "Fe": [1.42, -1.42], "Ru": [0.04, -0.04], "Si": [0.03, -0.03]}, "list_of_orders": [{"order": "the ground state's order (spins opposed in 1/4 of the Fe–Mn pairs at 2.48 Å and half of the Fe–Fe pairs at 4.06 Å)", "energy_meV_per_magnetic_atom": -77}, {"order": "parallel spins (0.2 μB on Fe)", "energy_meV_per_magnetic_atom": 0}, {"order": "spins opposed in half of the Fe–Mn pairs at 2.48 Å and 2/3 of the Fe–Fe pairs at 4.06 Å (1.8 μB on Fe)", "energy_meV_per_magnetic_atom": 1.2}]}, "structure": {"cell": {"a": 5.764}, "sites": [["Mn", "4a", 0, 0, 0], ["Fe", "4c", 0.25, 0.25, 0.25], ["Ru", "4d", 0.75, 0.75, 0.75], ["Si", "4b", 0.5, 0.5, 0.5]], "relaxed_in": "r²SCAN", "starting_structure": "a calculated one from the Open Quantum Materials Database"}, "ground_state": {"method": "r²SCAN", "program": "dft", "energy_above_hull_meV_per_atom": 66}, "notes_on_the_results": {"notes": ["By their coarse meshes of k-points, the list's energies can be several meV off.", "Spins are opposed in 1/4 of the Fe–Mn pairs at 2.50 Å.", "This is the lowest state found from 15 collinear starts. The list's distances and energies, per Mn or Fe atom, are from rougher runs with fewer k-points, on the structure relaxed from parallel spins. With the two compared states relaxed and with the full k-points, this state lies 89 meV per Mn or Fe atom below parallel spins. The list leaves out further states, from +1.3 up.", "In its magnetic order, a distortion strains the crystal by up to 0.9% and shifts atoms by up to 0.03 Å, which is averaged out in the structure that is given."]}}